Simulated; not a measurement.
{"formula": "SrO2", "space_group": "Immm", "property": "effective masses", "method": {"name": "r²SCAN without spin–orbit coupling or phonons, as the bare bands' conductivity masses, averaged over each edge's carriers at 300 K", "program": "The DFT code and BoltzTraP2 26.3.1", "known_error": "In our tests against HSE06 with spin–orbit coupling, r²SCAN's mean masses were 8% off for the electrons of 12 semiconductors and 13% off for the holes of nine, which were mostly too light."}, "notes": ["A carrier's mass is the harmonic mean over directions.", "The distance to the next band is the least at one k-point, among the states within 0.1 eV of the edge.", "Coordinates of k are in the reciprocal axes of the conventional cell.", "The remaining notes are on the crystal's structure and ground state.", "The gap in r²SCAN is typically 20 to 30% too narrow, by our tests."], "caution": "The crystal's structure or ground state is in some doubt; see the notes after the results.", "values": {"electron_mass_mₑ": 0.69, "electron_masses_by_direction_mₑ": {"along b": 0.35, "along a": 0.75, "along c": 5.1}, "electron_density_of_states_mass_mₑ": 1.7, "effective_density_of_conduction_states_at_300_K_per_cm3": 5.4e+19, "conduction_bottom_at": "near k = (0, 0.51, 0)", "distance_to_the_next_conduction_band_eV": 4.01, "hole_mass_mₑ": 1.5, "hole_masses_by_direction_mₑ": {"along a": 1.2, "along b": 1.2, "along c": 3.2}, "hole_density_of_states_mass_mₑ": 3.2, "effective_density_of_valence_states_at_300_K_per_cm3": 1.4e+20, "valence_top_at": "zone-boundary point k = (0.5, 0, 0.5)", "distance_to_the_next_valence_band_eV": 0.42}, "structure": {"cell": {"a": 4.235, "b": 4.402, "c": 4.895}, "sites": [["Sr", "2a", 0, 0, 0], ["O", "4h", 0, 0.17, 0.5]], "relaxed_in": "r²SCAN", "starting_structure": "a calculated one from the Alexandria database"}, "ground_state": {"method": "r²SCAN", "program": "dft", "energy_above_hull_meV_per_atom": 23, "magnetic_order": "none"}, "notes_on_the_results": {"notes": ["The remaining notes are on the crystal's structure and ground state.", "The crystal lies 23 meV per atom above another structure of this formula, one from OQMD in space group C2/c.", "Another structure of this formula, a measured one (COD 1010114) in space group I4/mmm, lies 13 meV per atom below the crystal."]}, "run_times": {"this_property": ["r²SCAN single point with band energies, 6 runs (3 atoms, 192 k-points): from 5 s (bands at 255 k-points) to 7 s (bands at 320 k-points) on 4 vCPUs (AMD EPYC), summing to 37 s.", "BoltzTraP2, band interpolation and Boltzmann transport (3 atoms, 3 bands, 717 irreducible k-points): 16 s on 4 vCPUs (AMD EPYC).", "Together these used 3.5 vCPU-minutes."]}}